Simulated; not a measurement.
{"formula": "SnSe", "space_group": "Pnma", "property": "relaxed structure and formation energy", "method": {"name": "r²SCAN+rVV10", "program": "dft", "known_error": "On layered crystals in our tests, it missed measured formation enthalpies by 0.08 eV per atom and volumes by 1.9% on average. Its competing phases and elements may have used one too. Put on one zero, their energies agreed within 0.13 meV per atom in nine of ten, but about one magnetic run in fifty ended in another state."}, "notes": ["A learned potential took the relaxation's first steps, and DFT finished it. No distortion of lower symmetry was looked for, except any that an order of spins or orbitals brings, so the crystal may be unstable against one.", "The values with spin–orbit coupling rest on a further run, with no atom moved. All the others leave it out.", "The hull is built from a list of measured and predicted phases of these elements, in the same method. Most of those were relaxed by a learned potential and then loosely by DFT, which in a few left the potential's cell as it was.", "The formation energy is relative to grey Sn and trigonal Se."], "caution": "Some of these results are doubtful; see the notes after them.", "values": {"formation_energy_eV_per_atom": -0.479, "energy_above_hull_meV_per_atom": 0, "cohesive_energy_eV_per_atom": 3.56, "band_gap_eV": 0.87, "gap_is_direct": false, "least_direct_gap_eV": 1.13, "density_g_per_cm3": 6.04, "volume_Å3_per_atom": 27.18, "magnetic_order": "none", "formation_energy_with_spin_orbit_eV_per_atom": -0.469, "band_gap_with_spin_orbit_eV": 0.84, "least_direct_gap_with_spin_orbit_eV": 1.12, "dimensions_of_bonding": 2, "is_polar": false, "nearest_neighbours_Å": {"Sn–Se": 2.76}, "neighbours": {"Sn": "6 Se (3 at 2.76 to 2.77 and 3 at 3.46 to 3.48 Å) and 2 Sn at 3.57 Å", "Se": "6 Sn (3 at 2.76 to 2.77 and 3 at 3.46 to 3.48 Å)"}, "lowest_mixture_of_other_formulas": [{"formula": "Sn5Se6", "space_group": "C2/m", "share_of_atoms": 0.917, "formation_energy_eV_per_atom": -0.422, "structure_is_from": "Alexandria"}, {"formula": "Sn", "share_of_atoms": 0.083}], "energy_above_that_mixture_meV_per_atom": -91}, "measured": ["Measured: band gap 0.9 eV (orthorhombic).", "Measured: band gap 0.9 eV (approximate).", "Measured: cohesive energy 3.21 eV per atom (heats of formation).", "Measured: cohesive energy 619 kJ/mol (heats of formation).", "Measured: density 6.179 g/cm³ (273 K).", "Measured: density 6.18 g/cm³ (theoretical (fully dense) density).", "Measured: density 6.17 g/cm³ (273 K).", "Measured: formation enthalpy -88.7 kJ/mol, or -0.46 eV/atom (298.15 K).", "Measured: formation enthalpy -21.5 kcal/mol (298 K).", "Measured: formation enthalpy -21.7 kcal/mol (298 K, hot-zone calorimetry).", "Measured: smallest direct gap 1.07 eV (orthorhombic (GeS-type, Pnma), single crystal, 20 K, photoreflectance).", "Measured: smallest direct gap 1.2 eV (orthorhombic, 300 K).", "Measured: smallest direct gap 1.3 eV (bulk).", "Measured on SnSe (Fm-3m): volume 27.27 Å³/atom (diffraction)."], "structure": {"cell": {"a": 11.528, "b": 4.121, "c": 4.577}, "sites": [["Sn", "4c", 0.1179, 0.25, 0.1162], ["Se", "4c", 0.3536, 0.25, 0.0145]], "relaxed_in": "r²SCAN+rVV10", "before_relaxation": {"source": "a calculated one from the Materials Project", "space_group": "Pnma", "cell": {"a": 11.664, "b": 4.126, "c": 4.701}, "sites": [["Sn", "4c", 0.1188, 0.25, 0.1234], ["Se", "4c", 0.3514, 0.25, 0.0092]]}}, "notes_on_the_results": {"notes": ["Through its 6 Se, Sn shares edges with 12 Sn, and corners with 6 Sn (Sn–Se–Sn 141 to 163°).", "The strongest bonds, judged by their lengths, form layers, and the shortest contact between those is Sn–Se at 3.48 Å.", "Another structure of this formula, one from the Materials Project in space group Fm-3m, lies 41 meV per atom above the crystal.", "Not all of this formula's structures in our list were calculated, and another may lie nearer to the crystal in energy than the one that is 41 meV per atom higher.", "The relaxed crystal is itself among the listed phases, one from the Materials Project, and the Materials Project or the COD lists a sample in its space group.", "No moments survive from a start with parallel spins.", "The band gap is indirect, from a point near k = (0, 0, 0.33) to a point near k = (0, 0.32, 0). The least direct gap lies at a point near k = (0, 0.32, 0). Here k is in the reciprocal axes of the conventional cell.", "At its size, the gap in r²SCAN+rVV10 is typically 20 to 40% too narrow, by our tests, and can be under half the real one."]}, "run_times": {"relaxation_and_ground_state": ["r²SCAN+rVV10 single point, 2 runs (8 atoms): 6 s (32 k-points) and 21 s (40 k-points, spin-polarised) on 4 vCPUs (Intel Xeon).", "r²SCAN+rVV10 relaxation (8 atoms, 40 k-points, 9 steps): 10 s on 4 vCPUs (AMD EPYC).", "r²SCAN+rVV10 relaxation (8 atoms, 192 k-points, 8 steps): 10 s on 16 vCPUs (AMD EPYC).", "r²SCAN+rVV10 single point with band energies (8 atoms, 48 k-points, bands at 84 k-points): 4 s on 16 vCPUs (AMD EPYC).", "r²SCAN+rVV10 single point with band energies, 3 runs (8 atoms, 48 k-points): from 7 s (bands at 6 k-points) to 28 s (bands at 37 k-points) on 4 vCPUs (Intel Xeon), summing to 45 s.", "r²SCAN+rVV10+SOC single point with band energies (8 atoms, 32 k-points, bands at 14 k-points): 5 s on 16 vCPUs (AMD EPYC).", "Together these used 11 vCPU-minutes."]}}